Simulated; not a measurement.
{"formula": "Nb0.5W0.5B", "space_group": "Cmcm", "property": "random alloy", "of": {"alloy": "Nb1-xWxB", "x": 0.5}, "method": {"name": "r²SCAN on a special quasirandom cell of 60 atoms, at 0 K and without the entropy of mixing", "program": "The DFT code, and icet 4.0 for the arrangement", "known_error": "We have no test on such alloys, and in our tests on eight alloys of two metals, the mixing energy missed the measured or fitted one by 17 meV per atom on average, and by 48 in Cu–Au."}, "notes": ["Neither end member was found to have moments, and the cell was calculated without spin.", "The formation energy is relative to bcc Nb, bcc W and α-rhombohedral B."], "structure": {"cell": {"a": 3.228, "b": 8.588, "c": 3.123}, "sites": [[{"Nb": 0.5, "W": 0.5}, "4c", 0, 0.1451, 0.25], ["B", "4c", 0, 0.4403, 0.25]], "relaxed_in": "r²SCAN", "starting_structure": "one between the relaxed NbB and WB, both begun in the structure of NbB, which is a measured one from the Crystallography Open Database"}, "values": {"mixing_energy_meV_per_atom": -21.6, "interaction_parameter_eV_per_shared_site": -0.173, "formation_energy_eV_per_atom": -0.629, "density_g_per_cm3": 11.44, "volume_Å3_per_atom": 10.82, "volume_above_vegards_law_percent": -0.5}, "ground_state": {"method": "r²SCAN", "program": "dft", "energy_above_hull_meV_per_atom": 0}, "notes_on_the_results": {"notes": ["Among measured and predicted phases the hull is of NbWB2 (Amm2), and lies 27 meV per atom below the end members in this structure, from which the mixing energy is taken.", "The mixing energy takes the end members on the cell's own k-points, and would be −21.6 meV per atom with them on their usual meshes. In our tests on small cells of metals, the k-points left errors of up to 4 meV per atom in the mixing energy.", "The structure is the supercell's average, in NbB's symmetry, and the atoms lie up to 0.04 Å from its sites. A learned potential took the relaxation's first steps, and DFT finished it.", "Another structure of this formula, one from the Materials Project in space group Amm2, lies 5 meV per atom below the crystal, which counts as a tie, and has nearly the same volume."]}, "run_times": {"this_property": ["r²SCAN single point, 10 runs (4 atoms): from 4 s (672 k-points, light settings) to 22 s (2,250 k-points) on 4 vCPUs (AMD EPYC), summing to 88 s.", "r²SCAN single point (60 atoms, 150 k-points): 2.3 min on 16 vCPUs (AMD EPYC).", "r²SCAN relaxation, 2 runs (4 atoms, 864 k-points): 9 s (6 steps) and 9 s (5 steps) on 4 vCPUs (AMD EPYC).", "r²SCAN relaxation, 3 runs: from 10 s (4 atoms, 4,400 k-points, 6 steps) to 2.0 min (60 atoms, 4×4×4 k-mesh, 5 steps) on 16 vCPUs (AMD EPYC), summing to 2.4 min.", "r²SCAN single point with band energies, 2 runs (4 atoms): 10 s (972 k-points, bands at 704 k-points) and 10 s (1,080 k-points, bands at 775 k-points) on 4 vCPUs (AMD EPYC).", "The learned potential PET-MAD, first guess at the structure, which DFT may not use (4 atoms): 10 s on 4 vCPUs (Intel Xeon).", "The learned potential PET-MAD, relaxations of the shaken end members, with the choice of their supercell (60 atoms): 21 s on 4 vCPUs (AMD EPYC).", "icet and the learned potential PET-MAD, search for a special quasirandom structure, and its relaxation to start DFT from (60 atoms): 22 s on 4 vCPUs (AMD EPYC).", "Together these used 87 vCPU-minutes.", "Its runs, timed or not, include those on its pure end members."]}}